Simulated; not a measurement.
{"formula": "Zr2VTe4", "space_group": "C2/m", "property": "magnetic ground state among collinear orders", "method": {"name": "r²SCAN+rVV10", "program": "dft", "known_error": "On metals of V to Ni other than oxides and halides in our tests, it told rightly whether a magnet has a net moment or is an antiferromagnet in 82 of 96, made strong magnets' net moments 14% too large on average, and gave moments to 13 of 22 that have no magnetic order. Its competing phases and elements may have used any of our builds. Put on one zero, their energies agreed within 0.13 meV per atom in nine of ten, but about one magnetic run in fifty ended in another state."}, "notes": ["The moments are spins alone, and a site's is that within a sphere whose radius is about 0.4 of its atom's shortest bond.", "The values with spin–orbit coupling rest on a further run, with no atom moved and the spins started along c. All the others leave it out.", "Plain r²SCAN's moments in the antiferromagnetic metals that we tested were about right where the measured ones are large, but 1 to 2 μB too high where those are about 2 μB or less. Plain r²SCAN also gives moments, small or large, to many metals that have no magnetic order."], "caution": "Some of these results are doubtful; see the notes after them.", "structure": {"cell": {"a": 14.985, "b": 3.921, "c": 6.991, "beta": 117.07}, "sites": [["Zr", "4i", 0.2513, 0, 0.2832], ["V", "2a", 0, 0, 0], ["Te", "4i", 0.1064, 0, 0.4444], ["Te", "4i", 0.3759, 0, 0.0442]], "relaxed_in": "r²SCAN+rVV10", "starting_structure": "a calculated one from the Alexandria database"}, "values": {"magnetic_order": "antiferromagnetic", "kind_of_order_is_decided_in_this_method": true, "net_moment_μB_per_formula_unit": 0.0, "site_moments_μB": {"Zr": [0.15, -0.15], "V": [2.31, -2.31]}, "with_spin_orbit": {"sizes_of_spin_moments_μB": {"Zr": 0.15, "V": 2.32}}, "without_it_on_the_same_k_points": {"sizes_of_spin_moments_μB": {"Zr": 0.15, "V": 2.31}}, "list_of_orders": [{"order": "the ground state's order (spins opposed in all of the V–V pairs at 3.96 Å, none at 6.97 Å and half at 7.71 Å)", "energy_meV_per_magnetic_atom": -12.4}, {"order": "spins opposed in all of the V–V pairs at 3.96 Å, half at 6.97 Å and half at 7.71 Å", "energy_meV_per_magnetic_atom": -10.9}, {"order": "spins opposed in none of the V–V pairs at 3.96 Å, all at 6.97 Å and all at 7.71 Å", "energy_meV_per_magnetic_atom": -9.1}, {"order": "spins opposed in all of the V–V pairs at 3.96 Å, all at 6.97 Å and half at 7.71 Å", "energy_meV_per_magnetic_atom": -7.4}, {"order": "parallel spins", "energy_meV_per_magnetic_atom": 0}]}, "ground_state": {"method": "r²SCAN+rVV10", "program": "dft", "energy_above_hull_meV_per_atom": 0}, "notes_on_the_results": {"notes": ["By their coarse meshes of k-points, the list's energies can be several meV off.", "Spins are opposed in all of the V–V pairs at 3.92 Å. The spins form alternating (110) layers, 3.8 Å apart.", "This is the lowest state found from eight collinear starts. The list's distances and energies, per V, are from rougher runs with fewer k-points, on the structure relaxed from parallel spins. With the two compared states relaxed and with the full k-points, this state lies 19.4 meV per V below parallel spins. The list leaves out further states, from −3.0 up.", "In its magnetic order, a distortion shifts atoms by up to 0.02 Å, which is averaged out in the structure that is given."]}}